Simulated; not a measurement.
{"material": "amorphous Zn₅₈Ga₃₂Si₁₀ oxide", "family": "amorphous oxide semiconductors", "design": {"base": "Zn", "second": "Si", "second_percent": 10, "third": "Ga", "third_percent": 32, "fourth": null, "fourth_percent": 0}, "nominal_atomic_percent": {"Ga": 14.16, "O": 55.75, "Si": 4.42, "Zn": 25.66}, "method": "One cell of this glass, which learned potentials quenched from the melt and DFT then relaxed. One cell's values scatter about the glass's. Springs kept the hot anions from pairing. So fast a quench leaves more disorder than a real glass has, and the composition may really crystallise or unmix. VASP then calculated the cells in r²SCAN+rVV10 at one k-point, without spin. A cell counts as relaxed if no force is over 0.15 eV/Å. A learned potential proposes how the ions follow a strain or a field, and directions in which it slides are pinned. That can leave one cell's modulus a fifth too high. The moduli are Voigt's averages, an upper bound. Neighbours are counted within 1.32 times the cation's usual distance to its three nearest anions, and their means are over the cations. The mean bond length averages each kind of bond's median. The formation energy is from the elements' crystals and molecules, whose runs had their own cutoff and k-meshes, with no correction. The electrons' responses are plain r²SCAN's. ε∞ is from our DFT code, by perturbation theory on a 3×3×3 mesh, with the cells as VASP had relaxed them. The ions' part of κ is VASP's, with Born charges from a finite field at one k-point. The spectrum is VASP's, of independent electrons on a 3×3×3 mesh, with the empty bands raised by HSE06's shift. Tauc's line is fitted where α is 30,000 to 200,000 per cm, and no gap is given where it ends well below the cells' lowest transitions. The index is at 633 nm, from our DFT code's ε∞, with that spectrum's dispersion.", "check_against_measurements": {"summary": "Against measurements on dense films and bulk glasses of oxides and oxynitrides, this method's mean error, and its root-mean-square error in a change, were: density 1% low and 5% (45 cases); Young's modulus 18% low and 21% (29 cases); index 1% high and 3% (34 cases); dielectric constant κ 3% low and 37% (76 cases); Tauc gap 13% low and 23% (31 cases, and 1 with no value). Over amorphous materials of all sorts, they were 1% high and 2% for 50 bond lengths, and 1% high and 13% for 53 coordination numbers. No formation energy or thermal conductivity was compared. Those cases had ε∞ from VASP's finite field at one k-point, so the index and κ with our DFT code's ε∞ haven't been compared with measurements.", "properties": {"density": {"bar": "met", "least_change_taken_as_resolved": "12%"}, "Young's modulus": {"bar": "missed, with an error in a change of 21% (23% among films), against a bar of 11% and 64% for predicting no change", "least_change_taken_as_resolved": "26%"}, "refractive index": {"bar": "missed, with an error in a change of 4.1% among films, against a bar of 3.5% and 19% for predicting no change", "least_change_taken_as_resolved": "7%"}, "dielectric constant κ": {"bar": "missed, with an error in a change of 37% (45% among films), against a bar of 15% and 90% for predicting no change", "least_change_taken_as_resolved": "57%"}, "mean bond length": {"bar": "missed, with an error in a change of 2.7% among films, against a bar of 2% and 22% for predicting no change", "least_change_taken_as_resolved": "4%"}, "mean coordination number": {"bar": "missed, with an error in a change of 13% (15% among films), against a bar of 10% and 69% for predicting no change", "least_change_taken_as_resolved": "17%"}}}, "atoms_in_the_cell": {"Ga": 14, "O": 54, "Si": 4, "Zn": 25}, "density_g_per_cm3": 5.045, "youngs_modulus_gpa": 87.853, "mean_coordination": 4.233, "mean_bond_length_angstrom": 1.923, "formation_energy_ev_per_atom": -1.893, "static_dielectric_constant": 11.602, "refractive_index": 1.927, "bulk_modulus_gpa": 74.873, "shear_modulus_gpa": 33.675, "electronic_dielectric_constant": 3.591, "hse06_gap_between_levels_at_gamma_ev": 3.157, "failures": [], "structure_from_the_learned_potential": {"cubic_cell_side_angstrom": 10.626, "positions_angstrom": {"Ga": [[9.912, 0.96, 6.451], [1.034, 0.277, 3.973], [3.541, 4.305, 4.811], [7.206, 4.147, 1.128], [3.884, 0.271, 8.477], [2.642, 5.125, 1.667], [7.187, 7.765, 4.56], [5.991, 9.091, 10.226], [5.668, 1.688, 10.151], [6.649, 4.601, 4.229], [0.669, 0.544, 9.437], [10.26, 7.114, 7.813], [9.955, 5.276, 1.925], [2.208, 8.404, 8.866]], "O": [[8.604, 8.356, 3.429], [8.965, 3.529, 1.489], [3.723, 4.532, 0.264], [3.124, 3.953, 3.068], [0.433, 10.527, 5.609], [7.396, 9.188, 0.762], [3.798, 9.102, 1.712], [3.451, 2.676, 5.797], [9.91, 6.942, 9.594], [2.047, 5.149, 5.511], [0.277, 9.604, 2.855], [4.865, 0.585, 6.913], [1.012, 2.072, 10.453], [2.122, 0.744, 8.217], [6.026, 7.836, 3.196], [9.447, 0.591, 0.293], [1.5, 7.303, 7.556], [3.327, 1.931, 1.202], [7.644, 6.012, 4.942], [2.434, 7.442, 10.479], [8.27, 5.932, 1.229], [10.04, 4.65, 3.708], [6.523, 8.353, 6.226], [1.854, 3.868, 8.276], [4.302, 2.243, 9.007], [8.057, 0.899, 5.944], [9.852, 0.723, 8.262], [0.117, 2.677, 6.325], [5.878, 1.021, 4.302], [7.088, 1.436, 8.956], [6.281, 2.408, 1.034], [2.872, 0.183, 3.817], [6.682, 4.671, 10.017], [7.19, 6.641, 8.153], [10.031, 5.547, 6.932], [3.396, 6.712, 2.137], [5.14, 5.058, 5.187], [4.345, 6.107, 7.9], [3.801, 9.012, 8.28], [9.049, 8.323, 7.108], [5.075, 7.506, 0.039], [0.923, 9.382, 9.762], [0.953, 4.55, 1.312], [3.503, 7.975, 5.243], [8.426, 0.908, 3.34], [7.677, 3.06, 4.421], [7.052, 9.301, 8.598], [6.487, 3.629, 7.096], [10.561, 7.174, 2.017], [6.057, 4.579, 2.506], [0.102, 7.437, 4.641], [9.231, 3.86, 9.278], [0.623, 2.062, 3.401], [4.926, 10.581, 10.103]], "Si": [[3.657, 7.729, 0.886], [7.522, 8.093, 7.537], [7.386, 1.435, 4.486], [10.243, 8.197, 3.293]], "Zn": [[8.375, 5.782, 9.732], [9.562, 5.842, 5.144], [0.777, 3.699, 4.751], [9.723, 2.538, 0.002], [7.549, 3.35, 8.59], [4.488, 7.879, 6.849], [2.705, 3.083, 9.9], [0.316, 7.901, 0.276], [9.345, 2.708, 3.203], [7.369, 7.532, 1.81], [10.534, 3.968, 7.894], [6.722, 0.462, 7.259], [4.649, 3.249, 1.861], [4.962, 5.59, 9.747], [8.468, 10.496, 1.776], [1.517, 2.523, 1.745], [8.432, 0.036, 9.418], [1.805, 7.223, 5.413], [4.185, 8.126, 3.523], [3.477, 0.279, 1.975], [4.138, 0.843, 5.055], [4.889, 2.686, 7.152], [1.958, 2.275, 7.039], [6.028, 5.469, 6.982], [2.547, 5.456, 7.507]]}}, "structure_relaxed_by_dft": {"cubic_cell_side_angstrom": 10.569, "positions_angstrom": {"Ga": [[9.849, 0.892, 6.434], [1.048, 0.274, 3.938], [3.508, 4.288, 4.796], [7.16, 4.139, 1.119], [3.854, 0.281, 8.458], [2.628, 5.113, 1.665], [7.121, 7.774, 4.48], [5.921, 9.052, 10.15], [5.626, 1.713, 10.134], [6.608, 4.587, 4.217], [0.627, 0.512, 9.46], [10.204, 7.119, 7.759], [9.89, 5.245, 1.906], [2.251, 8.335, 8.851]], "O": [[8.547, 8.363, 3.349], [8.917, 3.513, 1.483], [3.716, 4.523, 0.27], [3.09, 3.917, 3.055], [0.464, 10.431, 5.579], [7.404, 9.17, 0.674], [3.739, 9.061, 1.641], [3.409, 2.642, 5.752], [9.844, 6.945, 9.541], [2.01, 5.148, 5.477], [0.245, 9.582, 2.79], [4.831, 0.567, 6.878], [1.019, 2.089, 10.394], [2.08, 0.689, 8.188], [5.945, 7.892, 3.13], [9.508, 0.542, 0.313], [1.504, 7.29, 7.51], [3.327, 1.961, 1.168], [7.595, 6.027, 4.881], [2.462, 7.286, 10.415], [8.204, 5.914, 1.202], [9.983, 4.62, 3.695], [6.463, 8.33, 6.162], [1.852, 3.849, 8.215], [4.286, 2.255, 8.944], [7.995, 0.855, 5.905], [9.763, 0.626, 8.24], [0.097, 2.627, 6.299], [5.829, 0.964, 4.233], [7.06, 1.406, 8.958], [6.26, 2.398, 1.086], [2.886, 0.112, 3.747], [6.637, 4.612, 9.932], [7.158, 6.614, 8.091], [9.944, 5.531, 6.914], [3.372, 6.689, 2.19], [5.098, 5.061, 5.176], [4.323, 6.091, 7.855], [3.877, 8.941, 8.323], [8.992, 8.326, 7.037], [5.102, 7.425, 0.092], [1.014, 9.316, 9.81], [0.946, 4.534, 1.285], [3.465, 8.013, 5.234], [8.408, 0.88, 3.324], [7.605, 3.026, 4.38], [6.972, 9.262, 8.52], [6.485, 3.587, 7.002], [10.523, 7.123, 2.02], [6.004, 4.614, 2.493], [0.084, 7.438, 4.629], [9.184, 3.845, 9.231], [0.639, 2.056, 3.394], [4.868, 10.556, 10.114]], "Si": [[3.655, 7.642, 0.897], [7.468, 8.067, 7.464], [7.336, 1.393, 4.444], [10.184, 8.166, 3.264]], "Zn": [[8.333, 5.743, 9.65], [9.501, 5.82, 5.12], [0.769, 3.673, 4.746], [9.667, 2.518, 0.004], [7.519, 3.296, 8.522], [4.485, 7.877, 6.807], [2.692, 3.089, 9.853], [0.346, 7.831, 0.291], [9.294, 2.684, 3.192], [7.245, 7.495, 1.728], [10.483, 3.944, 7.847], [6.693, 0.445, 7.253], [4.639, 3.238, 1.905], [4.932, 5.549, 9.681], [8.585, 10.32, 1.825], [1.509, 2.539, 1.735], [8.361, 10.533, 9.469], [1.792, 7.213, 5.389], [4.107, 8.234, 3.508], [3.476, 0.295, 1.884], [4.106, 0.785, 5.031], [4.865, 2.669, 7.085], [1.934, 2.221, 7.02], [6.0, 5.428, 6.96], [2.532, 5.44, 7.462]]}}, "run_times": ["r²SCAN response to a field in our DFT code, 4 runs (97 to 102 atoms): 25 to 28 s each on one H100."]}